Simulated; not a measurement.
{"formula": "AlS", "space_group": "P6_3/mmc", "property": "one free layer's structure and bands, and the energy to peel it off the crystal", "method": {"name": "r²SCAN+rVV10, with HSE06 for the gap that is marked so", "program": "dft", "known_error": "In our tests its exfoliation energies lay within the wide scatter of measurements for three crystals and 35% under the one measurement for a fourth, the gaps of 11 monolayers were on average a fifth narrower than tunnelling spectra give on a substrate (which itself narrows them), and the ionisation energies of three dichalcogenides were within 0.15 eV of the usual values on a substrate, so that with the narrow gaps their affinities came out 0.4 to 0.6 eV too large, while wide-gap BN's ionisation energy was 1.5 eV too small. Those tests were all without HSE06."}, "notes": ["The layer's values leave out spin–orbit coupling.", "The shortest contact between the crystal's layers is S–S.", "The layer was relaxed with about 14 Å of vacuum between its images, keeping its symmetry, and wasn't tested for distortions or unstable vibrations. Its cell is converged to about 0.3% by its stress, with any steps made between relaxations in fixed cells.", "The space group and the ground state are the bulk crystal's, as are the sizes of the errors in the later notes, though their warnings about the method hold for the layer too.", "The remaining notes are on the crystal's structure and ground state.", "The gap in r²SCAN+rVV10 is typically 20 to 30% too narrow, by our tests."], "caution": "Some of these results are doubtful; see the notes after them.", "structure": {"free_layer": {"layer_group_in_its_standard_setting": "p-6m2", "cell": {"a": 3.563, "b": 3.563, "gamma": 120.0}, "columns": ["element", "x", "y", "height_Å"], "atoms": [["Al", 0.6667, 0.3333, -1.295], ["Al", 0.6667, 0.3333, 1.295], ["S", 0.3333, 0.6667, -2.343], ["S", 0.3333, 0.6667, 2.343]], "relaxed_in": "r²SCAN+rVV10"}, "bulk_crystal": {"cell": {"a": 3.563, "c": 15.902}, "sites": [["Al", "4f", "1/3", "2/3", 0.1685], ["S", "4f", "1/3", "2/3", 0.6026]], "relaxed_in": "r²SCAN+rVV10", "starting_structure": "a guess, made by putting other elements into another crystal's structure, and relaxing or resizing it with learned potentials"}}, "values": {"exfoliation_energy_meV_per_Å2": 14.6, "exfoliation_energy_meV_per_atom": 40, "layer_band_gap_eV": 2.38, "layer_gap_is_direct": false, "layer_least_direct_gap_eV": 3.05, "layer_valence_top_at": "a point 0.4 of the way from Γ to K", "layer_conduction_bottom_at": "M", "layer_band_gap_hse06_eV": 2.82, "layer_ionisation_energy_eV": 6.4, "layer_electron_affinity_eV": 4.02, "layer_magnetic_order": "none", "layer_thickness_between_outermost_nuclei_Å": 4.69, "layer_strain_when_freed_percent": 0.0, "layer_spacing_in_the_crystal_Å": 7.95, "shortest_contact_between_layers_Å": 3.86}, "ground_state": {"method": "r²SCAN+rVV10", "program": "dft", "energy_above_hull_meV_per_atom": 39, "magnetic_order": "none"}, "notes_on_the_results": {"notes": ["Where the edges lie is less sure than the gap, since other valleys may come close.", "In HSE06, by the DFT code, at the same positions and without spin–orbit coupling, the layer's gap is 2.82 eV, indirect by 0.69 eV. The crystal's gap in HSE06 is 2.14 eV."]}, "run_times": {"this_property": ["r²SCAN+rVV10 single point, 5 runs: from 3 s to 11 s (both of those: 8 atoms, 98 k-points) on 4 vCPUs (Intel Xeon), summing to 36 s.", "r²SCAN+rVV10 relaxation in a fixed cell, 2 runs (4 atoms, 49 k-points, cell with vacuum): 6 s (5 steps) and 14 s (2 steps) on 4 vCPUs (Intel Xeon).", "r²SCAN+rVV10 single point with band energies, 3 runs (4 atoms, 49 k-points, cell with vacuum): from 8 s (bands at 64 k-points) to 23 s (bands at 54 k-points) on 4 vCPUs (Intel Xeon), summing to 40 s.", "HSE06 single point with band energies, 2 runs (98 k-points): 14 s (8 atoms, bands at 4 k-points) and 20 s (4 atoms, bands at 5 k-points, cell with vacuum) on 16 vCPUs (Intel Xeon).", "Together these used 15 vCPU-minutes."]}}